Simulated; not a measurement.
{"property": "migration barrier of a dopant or an impurity", "host": "TiN", "host_structure": "rock-salt", "guest": "Ta", "defect": "Ta on a site of Ti, paired with a vacancy of Ti", "definition": "The highest point of the lowest path that was found on which the guest can travel without end in at least one direction, counted from the defect's lowest form (a form is a relaxed local minimum). As for diffusion in equilibrium, the path needn't pass through that form, though a guest that starts there has to get out of it first. Only paths on which the vacancy stays within 4.3 Å of the guest's site count, so the path has any way that the vacancy needs round the guest as well as their exchange. At most one host atom may be on a site of another element, and it has to stay near the guest. It leaves out the energy to form the vacancy.", "method": "Plane-wave PAW DFT in our DFT code, on the host's r²SCAN lattice, with the supercell fixed and all atoms free. Forms were relaxed from many starts and joined by climbing-image elastic bands, in r²SCAN at 420 eV, in 128 sites with 2×2×2 k-points. In all it took 9 relaxations and 8 bands in r²SCAN. r²SCAN's barrier is from single points on the deciding structures, at 520 eV with 4×4×4 k-points. It has no spin polarisation. There is no zero-point, thermal, spin–orbit or added dispersion term.", "known_errors": "r²SCAN missed 10 measured activation energies of solutes in Cu and Al by 0.23 eV on average (at worst 0.56 too low). No other host was checked. The search can miss a lower form or path. A second one, with other random starts and twice the effort, moved 3 of 97 barriers by over 0.1 eV. VASP, on the same structures, came within 0.02 eV of 18 r²SCAN barriers of closed-shell defects in hosts with a gap, on average, and 0.11 at worst.", "migration_barrier_eV": {"r2SCAN": 4.84}, "r2SCAN_barrier_is_for_travel": "in all three dimensions", "highest_hop_in_which_the_guest_moves": {"top_over_the_lowest_form_eV": {"r2SCAN": 4.84}, "top_over_its_own_lower_end_in_r2SCAN_as_relaxed_eV": 4.91}, "directions": {"about": "These are r²SCAN's as relaxed, and those by extent count from form A. Directions and planes are in the conventional cell, and stand for their equivalents, which together may span more dimensions than one path does. All but the lowest had a lighter search, and so are upper bounds.", "r2SCAN_barriers_by_extent_of_travel_eV": {"in all three dimensions": 4.91}}, "path": {"about": "Structures and energies here are r²SCAN's as relaxed, before the final single points, and energies count from form A. A letter stands for all of a form's copies by symmetry, and a hop may be taken either way. Up to five of the lowest forms are listed, with those on the path. Other atoms than those named may lie well off their sites.", "forms": {"A": {"r2SCAN_energy_eV": 0.0, "is": "Ta on a site of Ti, with a site of Ti empty 3.0 Å from its own. Nearest to the guest are 6 N at 2.07 to 2.18 Å."}, "B": {"r2SCAN_energy_eV": 0.23, "is": "Ta on a site of Ti, with a site of Ti empty 4.2 Å from its own. Nearest to the guest are 6 N at 2.11 to 2.13 Å."}}, "hops": [{"hop": 1, "between": ["A", "A"], "largest_moves": "Ta by 2.8 Å", "r2SCAN_energies_along_it_eV": [0.0, 0.64, 2.51, 4.32, 4.91, 4.32, 2.49, 0.63, 0.0], "is_the_highest": true}, {"hop": 2, "between": ["A", "A"], "largest_moves": "Ti by 2.9 Å", "r2SCAN_energies_along_it_eV": [0.0, 0.56, 2.08, 3.51, 3.93, 3.51, 2.07, 0.56, 0.0]}], "a_sequence_of_hops_that_repeats": [1, 2], "at_the_highest_saddle": "Nearest to the guest are 4 N at 1.91 to 2.08 Å."}, "r2SCAN_as_relaxed_by_sites_in_the_supercell_eV": {"128": 4.91}, "structures": {"about": "The cells are the host's r²SCAN ones. The atoms are those within 4.5 Å of the guest, in Å from it, as r²SCAN relaxed them. The saddle needn't lie beside the lowest form.", "space_group": "Fm-3m (225)", "conventional_cell_ang": [[4.233, 0.0, 0.0], [0.0, 4.233, 0.0], [0.0, 0.0, 4.233]], "supercell_ang": [[0.0, 8.465, 8.465], [8.465, 0.0, 8.465], [8.465, 8.465, 0.0]], "lowest_form": ["Ta 0.00 0.00 0.00", "N 2.07 -0.11 0.00", "N -0.11 2.07 0.00", "N -0.06 -0.06 2.13", "N -0.06 -0.06 -2.13", "N -0.05 -2.18 0.00", "N -2.18 -0.05 0.00", "Ti 0.00 2.07 -2.09", "Ti 2.07 0.00 -2.09", "Ti 2.07 0.00 2.09", "Ti 0.00 2.07 2.09", "Ti 2.07 -2.23 0.00", "Ti -2.24 2.08 0.00", "Ti -0.05 -2.19 -2.13", "Ti -2.19 -0.05 -2.13", "Ti -0.05 -2.19 2.13", "Ti -2.19 -0.05 2.13", "Ti -2.19 -2.19 0.00", "N 2.06 2.06 -2.18", "N 2.06 2.06 2.18", "N 2.06 -2.17 2.11", "N 2.06 -2.17 -2.12", "N -2.17 2.06 2.11", "N -2.17 2.06 -2.12", "N -2.18 -2.17 2.11", "N -2.18 -2.17 -2.11", "Ti 4.12 -0.01 0.00", "Ti -0.01 4.12 0.00", "Ti -0.06 -0.06 4.23", "Ti -0.06 -0.05 -4.23", "Ti -0.06 -4.28 0.00", "Ti -4.29 -0.06 0.00"], "highest_saddle": ["Ta 0.00 0.00 0.00", "N 1.31 -1.31 -0.49", "N -1.31 1.31 -0.49", "N -0.97 -0.97 1.57", "N 0.97 0.97 1.57", "Ti 1.22 -1.22 1.85", "Ti -1.22 1.22 1.85", "N 1.04 1.04 -2.52", "N -1.04 -1.04 -2.52", "Ti 1.06 -1.05 -2.58", "Ti -1.05 1.06 -2.58", "N -1.04 -3.24 -0.43", "N -3.24 -1.04 -0.43", "N 1.05 3.24 -0.43", "N 3.24 1.05 -0.43", "Ti 1.04 -3.26 -0.45", "Ti -3.26 1.04 -0.45", "Ti 3.27 -1.04 -0.45", "Ti -1.04 3.27 -0.45", "Ti -1.05 -3.17 1.63", "Ti -3.18 -1.05 1.63", "Ti 3.18 1.06 1.62", "Ti 1.06 3.18 1.62", "N 1.08 -3.23 1.70", "N -3.23 1.08 1.70", "N 3.23 -1.08 1.70", "N -1.08 3.23 1.70", "Ti -1.05 -1.05 3.77", "Ti 1.05 1.05 3.78", "Ti -1.05 -3.12 -2.48", "Ti -3.12 -1.05 -2.48", "Ti 3.12 1.05 -2.48", "Ti 1.05 3.12 -2.48", "N 1.07 -1.07 3.85", "N -1.07 1.07 3.85", "N 1.07 -3.19 -2.55", "N -3.19 1.07 -2.55", "N 3.19 -1.07 -2.55", "N -1.07 3.19 -2.55", "Ti -3.12 -3.12 -0.43", "Ti 3.12 3.12 -0.43"]}, "warnings_in_any_run_including_those_set_aside": {"cutoff_below_recommended": "The cutoff of 420 eV is below the recommended 500 eV."}, "run_times": ["a stretch of the search, which is many r²SCAN relaxations and elastic bands, in our DFT code, 2 runs (127 atoms): 1,358 to 5,300 s each on 16 vCPUs (AMD EPYC).", "r²SCAN single point, at the higher cutoff and on the finer mesh, in our DFT code, 3 runs (127 atoms): 350 to 372 s each on 16 vCPUs (AMD EPYC)."]}